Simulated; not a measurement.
{"formula": "BiSbTe3", "space_group": "P2/m", "property": "a dopant's or impurity's charge states, levels and formation energy", "of": {"defect": "B on Te's site", "site": ["Te", "2n", 0.2771, 0.5, 0.3604]}, "series": ["Guests on Te's site in BiSbTe3 (P2/m)", "B on Te's site in different crystals"], "results": {"r²SCAN+rVV10": {"method": {"name": "r²SCAN+rVV10 supercell at one k-point, searched from several starting structures in PBEsol, corrected for its size, and set against HSE06's band edges, with the energies of the states that are stable or nearly so from a larger supercell of 100 atoms at four k-points", "program": "VASP 6.6.1 for the supercells and the alignment of the band edges, and our DFT code for the host's permittivities, gap in HSE06 and competing phases, with our own scripts for the search, the relaxations and the size correction", "known_error": "As it's run here, against 16 measured levels of s and p elements on a site (12 in Si or Ge), this method was 0.09 eV off on average, or 7% of the gap (34% at worst), where guessing mid-gap is 31% off. That passed our mark. It gave no value for 2 more. For impurities of all sorts it missed our pass mark in Ge, since it lacked over a fifth of the levels and it often mistook the change from one guest to another: 29 levels were 24% of the gap off on average, and mostly too high. The tests of the method as it's run here weren't blind: the calculation, and our rules for which values count, were refined after results on those cases had been seen, though nothing was fitted to them. Formation energies were checked only for 8 interstitial 3d metals in Si, and were 0.43 eV (16%) from measured ones on average, and mostly too low.", "formation_energies": "They are VASP's, all lowered by 0.04 eV, which is our DFT code's difference from it on single points at a charge of −1, each with its own elements. That is because VASP's PAW files here are lighter."}, "values": {"host_band_gap_in_HSE06_eV": 0.6, "stable_charges": [-1, -3], "further_charges_may_be_stable": true, "transition_levels": [{"charges": "-1/-3", "above_valence_band_eV": 0.45, "below_conduction_band_eV": 0.16}], "formation_energy_with_fermi_level_at_valence_band_top_eV": {"-1": 3.67, "-2": 4.13, "-3": 4.57}, "formation_energy_with_fermi_level_in_mid_gap_eV": 3.37, "growth_for_these_energies": {"favours_the_defect": "most", "chemical_potentials_from_elements_at_0_K_eV": {"B": 0.0, "Te": -0.22}, "in_equilibrium_with": ["elemental Sb", "solid B₆Sb (structure by analogy)", "solid Sb₂Te₃ from the Materials Project"]}}, "bader_charges": {"method": "Bader's partition of r²SCAN+rVV10's density in our DFT code, on VASP's structures and spins, in units of e. They are usually much smaller than formal charges.", "by_the_cell's_charge": {"−1": {"guest": -0.47, "atom_that_it_replaces": -0.41, "nearest_neighbours": [{"element": "Bi", "count": 2, "mean_charge": 0.61, "in_the_perfect_crystal": 0.77}, {"element": "Sb", "count": 1, "mean_charge": 0.49, "in_the_perfect_crystal": 0.6}, {"element": "Te", "count": 1, "in_the_perfect_crystal": -0.37}]}, "−3": {"guest": -0.51, "atom_that_it_replaces": -0.41, "nearest_neighbours": [{"element": "Bi", "count": 2, "mean_charge": 0.6, "in_the_perfect_crystal": 0.77}, {"element": "Sb", "count": 1, "mean_charge": 0.49, "in_the_perfect_crystal": 0.6}, {"element": "Te", "count": 1, "in_the_perfect_crystal": -0.37}]}}}, "second_code": {"method": "Our DFT code repeated the stable states in r²SCAN+rVV10 as single points on VASP's structures and spins, with its own PAW files and its own energies of the elements. It then searched each for a lower electronic state, with the spin free and the atoms held. The structures, the band edges, any change in a larger supercell and any hydrogen-like estimate are taken from the first calculation, so those aren't checked.", "levels_above_valence_band": {"(−1/−3)": {"VASP_eV": 0.45, "dft_eV": 0.47, "difference_as_percent_of_the_gap": 3.6}}, "formation_energy_from_the_elements_in_mid_gap": {"VASP_eV": 3.62, "dft_eV": 3.59, "difference_as_percent": -1.0}, "search_by_charge": {"−1": "It found no state more than 0.05 eV lower.", "−3": "It found no state more than 0.05 eV lower."}}}, "HSE06": {"method": {"name": "HSE06 supercell at one k-point, with the atoms relaxed from where r²SCAN+rVV10 left them after a search in PBEsol, and corrected for its size, with r²SCAN+rVV10's changes of energy in a larger supercell of 100 atoms at four k-points", "program": "Our DFT code, after the semilocal runs in VASP 6.6.1, with our own scripts for the search, the relaxations and the size correction", "known_error": "As it's run here, against 18 measured levels of s and p elements on a site (13 in Si or Ge), this method was 0.08 eV off on average, or 9% of the gap (36% at worst), and mostly too high, where guessing mid-gap is 32% off. That passed our mark. For impurities of all sorts it missed our pass mark in Ge, since it lacked over a fifth of the levels and it often mistook the change from one guest to another: 30 levels were 24% of the gap off on average, and mostly too high. The tests of the method as it's run here weren't blind: the calculation, and our rules for which values count, were refined after results on those cases had been seen, though nothing was fitted to them."}, "values": {"host_band_gap_eV": 0.63, "stable_charges": null, "transition_levels": [{"charges": "0/-1", "above_valence_band_eV": null, "below_conduction_band_eV": null}, {"charges": "-1/-3", "above_valence_band_eV": 0.55, "below_conduction_band_eV": 0.09}]}}, "DD-RSH-CAM": {"method": {"name": "DD-RSH-CAM supercell at one k-point, with the atoms relaxed from where r²SCAN+rVV10 left them after a search in PBEsol, and corrected for its size, with r²SCAN+rVV10's changes of energy in a larger supercell of 100 atoms at four k-points", "program": "Our DFT code, after the semilocal runs in VASP 6.6.1, with our own scripts for the search, the relaxations and the size correction", "known_error": "As it's run here, against 16 measured levels of s and p elements on a site (13 in Si or Ge), this method was 0.10 eV off on average, or 10% of the gap (42% at worst), and mostly too high, where guessing mid-gap is 31% off. That passed our mark. It gave no value for 2 more. For impurities of all sorts it missed our pass mark in Ge, since it lacked over a fifth of the levels and it often mistook the change from one guest to another: 30 levels were 23% of the gap off on average, and mostly too high. The tests of the method as it's run here weren't blind: the calculation, and our rules for which values count, were refined after results on those cases had been seen, though nothing was fitted to them."}, "values": {"host_band_gap_eV": 0.47, "stable_charges": null, "transition_levels": [{"charges": "0/-1", "above_valence_band_eV": null, "below_conduction_band_eV": null}, {"charges": "-1/-3", "above_valence_band_eV": 0.4, "below_conduction_band_eV": 0.08}]}}}, "formation_energy_from_the_elements_in_mid_gap": {"about": "The guest comes from its element at 0 K, and any atom that it replaces returns to its own, so no compound limits their chemical potentials. The Fermi level is in the middle of HSE06's gap, and each method has its own lowest charge there. The elements have r²SCAN's structures and magnetic orders in each method, but for weak moments and moves worth under 0.05 eV, and any change that r²SCAN found in a larger supercell is added in each. Unless it's noted otherwise, the r²SCAN and rev-vdW-DF2 values are VASP's, shifted by our DFT code's difference from it on single points in r²SCAN. The HSE06 value comes from the same code and supercells as its levels, with no dispersion forces. The rev-vdW-DF2 value comes from single points in VASP on r²SCAN's structures and spins, at each charge within 0.5 eV of the lowest in r²SCAN. HSE06's and rev-vdW-DF2's formation energies haven't been checked against measurements.", "r²SCAN+rVV10": {"program": "VASP, shifted towards our DFT code", "charge": -1, "energy_eV": 3.59}, "HSE06": {"no_value": "It isn't settled in this method."}, "rev-vdW-DF2": {"program": "VASP, shifted towards our DFT code", "charge": -1, "energy_eV": 3.5}, "agreement": {"on_the_sign": "they agree", "spread_eV": 0.09, "spread_as_percent_of_the_mean_size": 3}}, "explaining_quantities": {"about": "These are for the first supercell, and the charges that came out stable, except those whose energy is only an estimate. Each functional relaxes from the last one's structure, and stops once it's predicted to gain under 8 meV more (16 in r²SCAN, after its first step), so distances may be a few hundredths of an Å off its own minimum, or still the last one's. One k-point can split bonds that should be equal, by as much as 6% for a soft centre in a narrow gap, and so a splitting of that size doesn't show a real distortion. A guest's move off its site may be false too. Orbitals are Kohn–Sham ones at the supercell's one k-point, which misses the band edges, and count from that functional's own valence-band top with no correction for the cell's charge, so they aren't transition levels. The nearest atoms needn't all be bonded.", "host_band_edges_on_r²SCAN+rVV10's_structure_with_the_mean_potentials_aligned": {"r²SCAN+rVV10": {"valence_band_top_eV": 0.0, "conduction_band_bottom_eV": 0.44}, "HSE06": {"valence_band_top_eV": -0.16, "conduction_band_bottom_eV": 0.44}}, "host_static_permittivity_in_r²SCAN_principal_values": [27.1, 157.0, 159.9], "r²SCAN+rVV10": {"moments_and_shares": "within VASP's atomic spheres", "nearest_atoms_of_the_replaced_atom_Å": {"Sb": [3.02], "Bi": [3.05, 3.06]}, "by_charge": {"-1": {"nearest_atoms_Å": {"Te": [2.29], "Sb": [2.38], "Bi": [2.49, 2.5]}, "guest_off_its_site_Å": 0.37, "largest_move_of_a_host_atom_Å": 1.66, "the_cell's_moment_μB": 0, "highest_filled_orbital": {"eV": -0.24, "percent_on_the_guest": 0}, "lowest_empty_orbital": {"eV": 0.57, "percent_on_the_guest": 3}}, "-3": {"nearest_atoms_Å": {"Te": [2.27], "Sb": [2.36], "Bi": [2.49, 2.5]}, "guest_off_its_site_Å": 0.5, "largest_move_of_a_host_atom_Å": 1.81, "the_cell's_moment_μB": 0, "highest_filled_orbital": {"eV": 0.01, "percent_on_the_guest": 2}, "lowest_empty_orbital": {"eV": 0.63, "percent_on_the_guest": 1}}}}, "HSE06": {"moments_and_shares": "Hirshfeld's and Voronoi's, in our DFT code", "nearest_atoms_of_the_replaced_atom_Å": {"Sb": [2.99], "Bi": [3.04, 3.06]}, "by_charge": {"-1": {"is_settled": false, "nearest_atoms_Å": {"Te": [2.28], "Sb": [2.36], "Bi": [2.48, 2.48]}, "guest_off_its_site_Å": 0.36, "largest_move_of_a_host_atom_Å": 1.71, "the_cell's_moment_μB": 0, "highest_filled_orbital": {"eV": -0.21, "percent_on_the_guest": 1}, "lowest_empty_orbital": {"eV": 0.89, "percent_on_the_guest": 3}}, "-3": {"is_settled": false, "nearest_atoms_Å": {"Te": [2.25], "Sb": [2.34], "Bi": [2.48, 2.49]}, "guest_off_its_site_Å": 0.48, "largest_move_of_a_host_atom_Å": 1.86, "the_cell's_moment_μB": 0, "highest_filled_orbital": {"eV": 0.05, "percent_on_the_guest": 2}, "lowest_empty_orbital": {"eV": 0.91, "percent_on_the_guest": 2}}}}, "DD-RSH-CAM": {"moments_and_shares": "Hirshfeld's and Voronoi's, in our DFT code", "nearest_atoms_of_the_replaced_atom_Å": {"Sb": [3.01], "Bi": [3.05, 3.06]}, "by_charge": {"-1": {"is_settled": false, "nearest_atoms_Å": {"Te": [2.29], "Sb": [2.37], "Bi": [2.49, 2.5]}, "guest_off_its_site_Å": 0.37, "largest_move_of_a_host_atom_Å": 1.67, "the_cell's_moment_μB": 0, "highest_filled_orbital": {"eV": -0.25, "percent_on_the_guest": 1}, "lowest_empty_orbital": {"eV": 0.69, "percent_on_the_guest": 4}}, "-3": {"is_settled": false, "nearest_atoms_Å": {"Te": [2.27], "Sb": [2.35], "Bi": [2.49, 2.5]}, "guest_off_its_site_Å": 0.49, "largest_move_of_a_host_atom_Å": 1.82, "the_cell's_moment_μB": 0, "highest_filled_orbital": {"eV": 0.02, "percent_on_the_guest": 2}, "lowest_empty_orbital": {"eV": 0.72, "percent_on_the_guest": 2}}}}}, "structure": {"host": {"relaxed_in": "r²SCAN+rVV10", "relaxed_by": "our DFT code", "cell": {"a": 7.526, "b": 4.339, "c": 10.692, "beta": 103.61}, "sites": [["Bi", "2m", 0.3967, 0, 0.1951], ["Sb", "2n", 0.1013, 0.5, 0.8084], ["Te", "1a", 0, 0, 0], ["Te", "1e", 0.5, 0.5, 0], ["Te", "2m", 0.2064, 0, 0.646], ["Te", "2n", 0.2771, 0.5, 0.3604]], "starting_structure": "an ordered model of a disordered alloy, made by putting other elements into a structure from the Materials Project or the Crystallography Open Database and relaxing it with the learned potential PET-OMat"}, "defect_in_r²SCAN+rVV10": {"supercell_vectors_Å": [[-7.526, 8.678, 0.004], [5.016, 4.339, 10.388], [2.51, 8.678, -10.393]], "the_16_nearest_atoms_from_the_guest_by_charge_Å": {"-1": [["Te", -0.43, 1.0, 2.01], ["Sb", -2.02, -0.11, -1.27], ["Bi", 1.2, -1.93, -1.0], ["Bi", 1.25, 1.78, -1.24], ["Te", -3.37, 2.03, 0.19], ["Te", -1.06, -2.67, 2.99], ["Te", -1.01, 1.96, -3.53], ["Te", -3.42, -2.39, 0.2], ["Te", 0.19, 4.21, 0.23], ["Te", 2.93, -0.22, 3.13], ["Te", 2.72, -0.17, -3.53], ["Te", -1.02, -2.41, -3.64], ["Te", 4.07, 1.92, 0.13], ["Te", 0.25, -4.52, 0.25], ["Sb", -2.05, -0.28, 4.12], ["Te", 4.04, -2.33, 0.15]], "-3": [["Te", -0.37, 1.01, 2.0], ["Sb", -2.03, -0.14, -1.2], ["Bi", 1.23, -1.92, -0.99], ["Bi", 1.28, 1.81, -1.15], ["Te", -3.34, 2.09, 0.34], ["Te", -3.31, -2.33, 0.33], ["Te", -0.97, 2.05, -3.38], ["Te", -0.98, -2.27, -3.39], ["Te", -0.94, -2.55, 3.22], ["Te", 0.26, 4.25, 0.39], ["Te", 2.81, -0.11, -3.39], ["Te", 2.9, -0.1, 3.35], ["Te", 0.26, -4.45, 0.38], ["Te", 4.12, 1.98, 0.28], ["Sb", -1.94, -0.12, 4.27], ["Te", 4.11, -2.24, 0.32]]}}}, "notes": {"on all the methods": ["Charges from −1 to −3 were calculated, in a supercell of 50 atoms whose images lie 11.5 Å apart. There, at one mean-value k-point, away from Γ, VASP relaxed 79 defect structures with PBEsol, and then, with r²SCAN+rVV10, the best at each charge that the defect held. A relaxation stops, often at its first step in the second functional, once it is predicted to gain under 4 meV more in the first or 8 meV in the second (16 after its first step), and that gain is counted. One that runs out of steps may have up to 50 meV left. The size correction (after Kumagai and Oba) uses a static permittivity of 27 to 160 by axis. Across a direct gap of only 0.47 eV that permittivity may be too large, and so the correction too small. It may also be unconverged. Of the structures in PBEsol, 28 began from random distortions on the reported site, at charges of −1, −2 and −3, and one of these came to no usable end. Where PBEsol left other forms near the best there, the lowest few were relaxed in r²SCAN+rVV10 too. That stage found no clearly lower state that is counted. Since the first supercell's size can decide between close structures, two more of them, at charges of −2 and −3, were relaxed in r²SCAN+rVV10 in a larger one too. No clearly lower state came of that. Each of three sites of Te had its own search through the charges. The numbers here are for the site Te4, on which the defect costs least in r²SCAN+rVV10, to within 0.05 eV, at a charge of −1. Of the four sites that Te has, only three were calculated.", "The levels on the other sites are only for information, and are from r²SCAN+rVV10's energies in the first supercell, counted from HSE06's valence-band top. On Te1 it costs 0.30 eV less in mid-gap, and has (0/−1) shallow, under 0.01 eV from the valence-band top by a hydrogen-like model; (−1/−2) shallow, under 0.01 eV from the valence-band top by a hydrogen-like model; (−2/−3) shallow, under 0.01 eV from the valence-band top by a hydrogen-like model. On Te2 it costs 0.01 eV less in mid-gap, and has (0/−1) shallow, under 0.01 eV from the valence-band top by a hydrogen-like model; (−1/−2) shallow, under 0.01 eV from the valence-band top by a hydrogen-like model; (−2/−3) shallow, under 0.01 eV from the valence-band top by a hydrogen-like model.", "Only the nearest neighbours are listed, so longer bonds may be left out.", "An element's sites are numbered in the order in which the structure lists them.", "Every value leaves out spin–orbit coupling, which in r²SCAN+rVV10 narrows the host's gap by 0.35 eV (78%).", "The host was relaxed with its symmetry kept. On a coarser k-mesh that both codes took, VASP's gap with the supercell's PAW files differs from our DFT code's in HSE06 by −0.069 eV (−11.4%), and in DD-RSH-CAM by −0.055 eV (−11.9%). The conduction-band bottom is set by our DFT code's gap, so depths below it from VASP's cells would change by as much against VASP's own.", "DD-RSH-CAM's share of exact exchange comes from the electronic permittivity in r²SCAN, and wasn't made self-consistent. Fitted to the screening in the random-phase approximation on r²SCAN's bands, its inverse range is 1.17 Å⁻¹.", "Spin–orbit coupling closes the host's gap in r²SCAN, or nearly does, and may invert its bands, so that gap's change may understate how far the edges move.", "The search can still miss a lower structure. In 91 settled defects of a random sample, twelve further random starting structures at each charge that they held lowered the least energy at some Fermi level by over 0.1 eV in 11, in r²SCAN's first supercell. The median of those falls was 0.4 eV (17% of the gap), and the largest 1.9 eV. Counting unstable charges too, 27 of 424 states fell by over 0.1 eV. This record's values include no such further random structures.", "To scale any error here, 0.1 eV is 17% of this crystal's gap in HSE06. The tests and other runs of ours that the methods' notes cite mostly used earlier builds of the programs."], "on r²SCAN+rVV10": ["Aligned by the mean electrostatic potential, HSE06's valence-band top lies 0.16 eV below r²SCAN+rVV10's, and its conduction-band bottom 0.01 eV above r²SCAN+rVV10's, whose gap is 0.44 eV with the supercell's settings. Unless it is said below, a deep level stays put while those edges move, so its depth changes by that edge's shift.", "With r²SCAN+rVV10, VASP also relaxed the states that are stable or nearly so in a larger supercell, of 100 atoms whose images lie 15.1 Å apart, and corrected them likewise. That changed their energies by +0.21 eV at −1, +0.17 eV at −2 and +0.22 eV at −3. In that cell they and the perfect crystal were last relaxed with four k-points in place of one, which by itself changed their energies by up to 0.04 eV. The results include those changes, while the structures and the relaxation that follows a capture are the first cell's. Any other charge takes the change of the nearest one that was repeated. Counting from the valence-band top, the first cell alone gave (0/−1) shallow, under 0.01 eV from the valence-band top by a hydrogen-like model; (−1/−3) at 0.44 eV. Not all of that is settled. A still larger cell might move the formation energy by up to as much again, either way.", "The level (−1/−3) takes more than one electron at once, but there the charge −2 lies 0.01 eV higher, so near that a negative U isn't shown.", "At a charge of −3, it has 1 Te at 2.27 Å, 1 Sb at 2.36 Å and 2 Bi at 2.49 Å, where Te had 1 Sb at 2.99 Å and 2 Bi at 3.06 Å, and lies 0.5 Å off the site, and one Te atom has moved 1.8 Å towards the defect's site. At a charge of −1, it has 1 Te at 2.29 Å, 1 Sb at 2.38 Å and 2 Bi at 2.49 Å, where Te had 1 Sb at 2.99 Å and 2 Bi at 3.06 Å, and lies 0.4 Å off the site, and one Te atom has moved 1.7 Å towards the defect's site.", "These energies put the crystal 2 meV per atom above its competing phases of other formulas, which is within the functional's error, so it is taken as level with them, which narrows the chemical potentials' range or fixes them.", "At a charge of −3 the defect can capture a hole from the valence-band top, which frees 0.44 eV. Its luminescence isn't settled, since with the atoms held the charge of −2 didn't stay on the defect, so these numbers are only for information. The atoms then move, by 6.2 amu^½ Å in mass-weighted distance, and give 0.18 eV to phonons, so the emission peaks at 0.26 eV. Of that relaxation, 0.02 eV is the correction for the cell's size, mostly for the ions' polarisation beyond it. The motion and its forces are only those within the cell. By the forces that set off that motion, the phonons' mean energy is 8 meV, and so the Huang–Rhys factor is 24. That makes the band 0.09 eV wide at half its height in the cold, and 0.23 eV at 300 K. The two states' parabolas cross 0.09 eV up, which is the classical barrier to capture without light. Any error in HSE06's gap passes into these energies. This capture is at the level (−2/−3), 0.44 eV above the valence-band top and 0.17 eV below the conduction-band bottom. That isn't among the levels above, since the state at a charge of −2 misses being stable by 0.01 eV where it comes nearest. In that state, with one unpaired electron and 39% of the atoms' spin on one Sb, it has 1 Te at 2.28 Å, 1 Sb at 2.37 Å and 2 Bi at 2.50 Å, where Te had 1 Sb at 2.99 Å and 2 Bi at 3.06 Å, and lies 0.4 Å off the site, and one Te atom has moved 1.7 Å towards the defect's site.", "No run was made at a positive charge, since the search stops where PBEsol shows no level of the defect's own for more holes, so such a state isn't ruled out. That near the conduction-band bottom, and at so high a charge, (−1/−3) may not lie in the gap at all, given the error of the correction for the cell's size.", "No charge more positive than −1 was calculated. The defect may rearrange again to take more carriers, so which of those are stable isn't known.", "These numbers aren't settled, and are only for information. With the Fermi level at the valence-band top, the formation energy came out at 3.67 eV at a charge of 0. Counted from the valence-band top, the runs put the level (0/−1) at 0.00 eV.", "The chemical potentials rest on energies at 0 K in r²SCAN+rVV10, by our DFT code, of the elements, the host and any competing phases, each relaxed within its symmetry and searched for lower magnetic states in small cells. Those phases were picked from lists of known and predicted crystals by earlier calculations and learned potentials' estimates, so one may have been missed. Unmeasured cells that seem to be only the host with a little of the guest weren't counted.", "The potentials depend on a compound of which our lists have no measured structure. If it isn't really so stable, the defect would usually cost less."], "on HSE06": ["Our DFT code then relaxed the perfect cell and three of the defect's structures in HSE06, on the same lattice but without dispersion forces. The perfect cell's atoms moved by up to 0.05 Å, which gained 0.05 eV, and the defect's structures were given the same moves beforehand. The valence-band top and the gap of 0.63 eV are HSE06's by our DFT code for the crystal's own cell, whose atoms were relaxed likewise, but on a k-mesh and with its symmetry kept. That widened the gap by 0.03 eV.", "The study in r²SCAN has these doubts. No charge more positive than −1 was calculated. The defect may rearrange again to take more carriers, so which of those are stable isn't known. The hybrid started only from its structures, so a level beside a charge of 0 isn't settled here either.", "At each structure's end our DFT code searched for a lower electronic state, with the net spin free. The atoms were held in that search, so it can miss a state that is lower only once they have moved. For the states that count it found none more than 0.03 eV lower.", "With r²SCAN+rVV10, VASP also relaxed the states that are stable or nearly so in a larger supercell, of 100 atoms whose images lie 15.1 Å apart, and corrected them likewise. That changed their energies by +0.21 eV at −1, +0.17 eV at −2 and +0.22 eV at −3. In that cell they and the perfect crystal were last relaxed with four k-points in place of one, which by itself changed their energies by up to 0.04 eV. HSE06 wasn't run in that cell, and its energies at those charges are given the same changes. Any other charge takes the change of the nearest one that was repeated.", "As the Fermi level rises through the gap, the defect's charge seems to go from 0 to −1, then −3. (0/−1) is shallow: no supercell had that charge, and a hydrogen-like model with a calculated band mass of 0.17 free-electron masses binds it by under 0.01 eV. (−1/−3) lies 0.55 eV above the valence-band top and 0.09 eV below the conduction-band bottom. It takes more than one electron at once, but there the charge −2 lies 0.06 eV higher, so near that a negative U isn't shown. No positive state was found to be stable in the gap.", "Counting from the valence-band top, the study from r²SCAN+rVV10's energies, in HSE06's gap of 0.60 eV on r²SCAN's structure, has (0/−1) shallow, under 0.01 eV from the valence-band top by a hydrogen-like model; (−1/−3) at 0.45 eV. Not all of that study's levels are settled.", "At a charge of −3, it has 1 Te at 2.25 Å, 1 Sb at 2.34 Å and 2 Bi at 2.48 Å, where Te had 1 Sb at 2.96 Å and 2 Bi at 3.06 Å, and lies 0.5 Å off the site, and one Te atom has moved 1.9 Å towards the defect's site. At a charge of −1, it has 1 Te at 2.28 Å, 1 Sb at 2.36 Å and 2 Bi at 2.48 Å, where Te had 1 Sb at 2.96 Å and 2 Bi at 3.06 Å, and lies 0.4 Å off the site, and one Te atom has moved 1.7 Å towards the defect's site.", "The defect's own relaxation in HSE06 gained 0.07 eV at −1, 0.06 eV at −2 and 0.08 eV at −3.", "No run was made at a charge of 0, so a deeper state there isn't ruled out. No run was made at a positive charge, since the search stops where PBEsol shows no level of the defect's own for more holes, so such a state isn't ruled out. That near the conduction-band bottom, and at so high a charge, (−1/−3) may not lie in the gap at all, given the error of the correction for the cell's size."], "on DD-RSH-CAM": ["Our DFT code then relaxed the perfect cell and three of the defect's structures in DD-RSH-CAM, on the same lattice but without dispersion forces. The perfect cell's atoms moved by up to 0.02 Å, which gained 0.00 eV, and the defect's structures were given the same moves beforehand. The valence-band top and the gap of 0.47 eV are DD-RSH-CAM's by our DFT code for the crystal's own cell, whose atoms were relaxed likewise, but on a k-mesh and with its symmetry kept. That widened the gap by 0.01 eV. DD-RSH-CAM's share of exact exchange falls from 100% at short range to 3% at long range, which is the inverse of the crystal's electronic permittivity, and is half way between at 0.4 Å.", "The study in r²SCAN has these doubts. No charge more positive than −1 was calculated. The defect may rearrange again to take more carriers, so which of those are stable isn't known. The hybrid started only from its structures, so a level beside a charge of 0 isn't settled here either.", "At each structure's end our DFT code searched for a lower electronic state, with the net spin free. The atoms were held in that search, so it can miss a state that is lower only once they have moved. For the states that count it found none more than 0.03 eV lower.", "With r²SCAN+rVV10, VASP also relaxed the states that are stable or nearly so in a larger supercell, of 100 atoms whose images lie 15.1 Å apart, and corrected them likewise. That changed their energies by +0.21 eV at −1, +0.17 eV at −2 and +0.22 eV at −3. In that cell they and the perfect crystal were last relaxed with four k-points in place of one, which by itself changed their energies by up to 0.04 eV. DD-RSH-CAM wasn't run in that cell, and its energies at those charges are given the same changes. Any other charge takes the change of the nearest one that was repeated.", "As the Fermi level rises through the gap, the defect's charge seems to go from 0 to −1, then −3. (0/−1) is shallow: no supercell had that charge, and a hydrogen-like model with a calculated band mass of 0.17 free-electron masses binds it by under 0.01 eV. (−1/−3) lies 0.40 eV above the valence-band top and 0.08 eV below the conduction-band bottom. It takes more than one electron at once, but there the charge −2 lies 0.05 eV higher, so near that a negative U isn't shown. No positive state was found to be stable in the gap.", "Counting from the valence-band top, the study from r²SCAN+rVV10's energies, in HSE06's gap of 0.6 eV, has (0/−1) shallow, under 0.01 eV from the valence-band top by a hydrogen-like model; (−1/−3) at 0.45 eV. That puts (−1/−3) 0.16 eV below HSE06's conduction-band bottom. Not all of that study's levels are settled.", "At a charge of −3, it has 1 Te at 2.27 Å, 1 Sb at 2.35 Å and 2 Bi at 2.49 Å, where Te had 1 Sb at 2.98 Å and 2 Bi at 3.06 Å, and lies 0.5 Å off the site, and one Te atom has moved 1.8 Å towards the defect's site. At a charge of −1, it has 1 Te at 2.29 Å, 1 Sb at 2.37 Å and 2 Bi at 2.49 Å, where Te had 1 Sb at 2.98 Å and 2 Bi at 3.06 Å, and lies 0.4 Å off the site, and one Te atom has moved 1.7 Å towards the defect's site.", "The defect's own relaxation in DD-RSH-CAM gained 0.02 eV at −1, 0.02 eV at −2 and 0.02 eV at −3.", "No run was made at a charge of 0, so a deeper state there isn't ruled out. No run was made at a positive charge, since the search stops where PBEsol shows no level of the defect's own for more holes, so such a state isn't ruled out. That near the conduction-band bottom, and at so high a charge, (−1/−3) may not lie in the gap at all, given the error of the correction for the cell's size."]}, "run_times": ["HSE06 single point, with a search for lower states, in our DFT code (50 atoms): 666 s on 8 vCPUs (Intel Xeon).", "HSE06 relaxation, with a search for lower states, in our DFT code, 4 runs (50 atoms): 349 to 2,154 s each on 8 vCPUs (AMD EPYC, Intel Xeon).", "HSE06 band edges of the host in our DFT code (10 atoms): 12 s on 16 vCPUs (AMD EPYC).", "HSE06 relaxation of the host's own cell in our DFT code (10 atoms): 47 s on 8 vCPUs (AMD EPYC).", "HSE06 band edges of the host in our DFT code (10 atoms): 24 s on 8 vCPUs (AMD EPYC).", "DD-RSH-CAM single point, with a search for lower states, in our DFT code (50 atoms): 323 s on 8 vCPUs (Intel Xeon).", "DD-RSH-CAM relaxation, with a search for lower states, in our DFT code, 4 runs (50 atoms): 202 to 1,406 s each on 8 vCPUs (AMD EPYC, Intel Xeon).", "DD-RSH-CAM band edges of the host in our DFT code (10 atoms): 14 s on 16 vCPUs (AMD EPYC).", "DD-RSH-CAM relaxation of the host's own cell in our DFT code (10 atoms): 58 s on 8 vCPUs (AMD EPYC).", "DD-RSH-CAM band edges of the host in our DFT code (10 atoms): 74 s on 8 vCPUs (Intel Xeon).", "HSE06 single point of a reference in our DFT code, 2 runs (3 to 12 atoms): 18 to 22 s each on 8 vCPUs (AMD EPYC).", "r²SCAN+rVV10 single point, with a search for lower states, in our DFT code, 3 runs (50 atoms): 54 to 120 s each on 8 vCPUs (Intel Xeon).", "r²SCAN+rVV10 single point of a reference in our DFT code, 2 runs (3 to 12 atoms): 3 to 5 s each on 8 vCPUs (AMD EPYC)."]}